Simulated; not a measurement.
{"formula": "In2Ge2O7", "space_group": "Fd-3m", "property": "point defect", "of": {"defect": "Fe on In's site"}, "method": {"name": "r²SCAN supercell at one k-point, searched from several starting structures in PBEsol, corrected for its size, and set against HSE06's band edges", "program": "VASP 6.6.1, with our DFT code for the band edges and the permittivity, and pydefect 0.10.1 for the correction", "known_error": "Twenty-nine levels of Ti to Cu, nearly all in tetrahedral semiconductors, were 0.2 eV from measured ones on average, but both in gaps of over 3.5 eV were 0.8 too high; formation energies were 0.5 eV off for Schottky and Frenkel pairs, nearly all in halides, and a like calculation of neutral oxygen vacancies was 0.8 eV off."}, "notes": ["Only the nearest neighbours are listed, so longer bonds may be left out.", "The remaining notes are on the crystal's structure and ground state.", "The gap of an oxide of Zn, Cd, In or tetravalent Sn in r²SCAN is often half the real one."], "caution": "Some of these results are doubtful; see the notes after them.", "structure": {"origin_choice": 2, "cell": {"a": 9.738}, "sites": [["In", "16c", 0, 0, 0], ["Ge", "16d", 0.5, 0.5, 0.5], ["O", "8a", 0.125, 0.125, 0.125], ["O", "48f", 0.4214, 0.125, 0.125]], "relaxed_in": "r²SCAN", "starting_structure": "a calculated one from the Materials Project"}, "values": {"stable_charges": null, "transition_levels": null, "formation_energy_with_fermi_level_at_valence_band_top_eV": null, "formation_energy_with_fermi_level_in_mid_gap_eV": null}, "ground_state": {"method": "r²SCAN", "program": "our DFT code", "energy_above_hull_meV_per_atom": 0, "magnetic_order": "none"}, "notes_on_the_results": {"notes": ["Charges from +3 to −3 were calculated, in a supercell of 88 atoms whose images lie 9.7 Å apart. There, at one mean-value k-point, away from Γ, VASP relaxed 42 defect structures with PBEsol, and then, with r²SCAN, the best at each charge that the defect held. A relaxation stops, often at its first step in the second functional, once it is predicted to gain under 4 meV more in the first or 8 meV in the second, and that gain is counted. One that runs out of steps may have up to 50 meV left. The size correction (after Kumagai and Oba) uses a static permittivity of 19.8.", "The band edges are HSE06's, by our DFT code, 3.1 eV apart. Aligned by the mean electrostatic potential, HSE06's valence-band top lies 0.80 eV below r²SCAN's, and its conduction-band bottom 0.21 eV above r²SCAN's, whose gap is 2.07 eV with the supercell's settings. Unless it is said below, a deep level stays put while those edges move, so its depth changes by that edge's shift.", "The defect's levels aren't settled, since at a charge of −1 a run didn't finish or didn't settle.", "The study goes on without counting those runs of the defect, so none of the numbers below is settled. As the Fermi level rises through the gap, the defect's charge goes from +2 to +1, then 0. (+2/+1) lies 0.59 eV above the valence-band top and 2.50 eV below the conduction-band bottom. (+1/0) lies 0.71 eV above the valence-band top and 2.38 eV below the conduction-band bottom.", "At a charge of 0, with five unpaired electrons and 85% of the atoms' spin on one Fe, it has 5 O at 1.98 to 2.12 Å, where In had 8 O at 2.11 to 2.40 Å (of which 3 O are now 2.65 to 2.90 Å away), and lies 0.4 Å off the site. At a charge of +1, with four unpaired electrons and 87% of the atoms' spin on one Fe, it has 5 O at 1.88 to 2.00 Å, where In had 8 O at 2.11 to 2.40 Å (of which 3 O are now 2.91 to 3.19 Å away), and lies 0.7 Å off the site. At a charge of +2, with five unpaired electrons and 71% of the atoms' spin on one Fe, it has 5 O at 1.88 to 2.02 Å, where In had 8 O at 2.11 to 2.40 Å (of which 3 O are now 2.90 to 3.17 Å away), and lies 0.7 Å off the site.", "Formation energy, not settled: 0.75 eV with the Fermi level in mid-gap (−0.55 eV at the valence-band top and 0.75 eV at the conduction-band bottom), under the conditions of growth that favour the defect most, with chemical potentials, counted from the elements at 0 K, of −0.65 eV for Fe and −1.11 eV for In, in equilibrium with solid GeO₂ from the Materials Project and solid Fe₂O₃ from the Materials Project. Where the energy is below zero, the defect would form until it had moved the Fermi level.", "At a charge of +1 the defect can capture an electron from the conduction-band bottom, which frees 2.38 eV. Its luminescence isn't settled, since its levels aren't, so these numbers are only for information. The atoms then move, by 4.0 amu^½ Å in mass-weighted distance, and give 1.05 eV to phonons, so the emission peaks at 1.33 eV. Of that relaxation, 0.33 eV is the correction for the cell's size, mostly for the ions' polarisation beyond it. The motion and its forces are only those within the cell. By the forces that set off that motion, the phonons' mean energy is 69 meV, and so the Huang–Rhys factor is 15. That makes the band 0.63 eV wide at half its height in the cold, and 0.68 eV at 300 K. The two states' parabolas cross 0.42 eV up, which is the classical barrier to capture without light. Any error in HSE06's gap passes into these energies.", "At a charge of −1 at least one starting structure didn't settle, or rearranged the whole cell, and is left out. Where Fe has a partly filled d or f shell, its levels are less sure, since r²SCAN misplaces such a shell. The spin isn't settled, since with three unpaired electrons the charge of +2 lies only about 0.03 eV higher than with five. At a charge of +3 a state with four unpaired electrons lay lowest in PBEsol, but had some of its charge in a band. So the one that was kept, with no unpaired electrons, may be an excited state, and that charge more stable than it seems."]}, "run_times": {"this_property": ["Our DFT code, r²SCAN single point (22 atoms, 4×4×4 k-mesh): 5 s on 4 vCPUs (AMD EPYC 9R45).", "Our DFT code, HSE06 single point with band energies (22 atoms, 4×4×4 k-mesh, bands at 1 k-point): 37 s on 16 vCPUs (AMD EPYC).", "Our DFT code, r²SCAN single point with band energies (22 atoms, 5×5×5 k-mesh, bands at 4 k-points): 7 s on 4 vCPUs (AMD EPYC 9R45).", "Our DFT code, r²SCAN DFPT Γ-point phonons, permittivity and Born charges with their ground state (22 atoms, 4×4×4 k-mesh, further k-points of its own for the field's response): 2.2 min on 4 vCPUs (Intel Xeon).", "pydefect, finite-size charge corrections, 42 runs: 2 to 3 s each on 4 vCPUs (AMD EPYC), summing to 96 s.", "Its runs, timed or not, include those on the perfect crystal, and any on an element, but not those behind its hull of competing phases."]}}